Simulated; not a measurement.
{"material": "WSSe on HfS₂", "family": "stacked monolayers of transition-metal dichalcogenides", "design": {"first": "HfS2", "second": "WSSe"}, "what": "The band offsets of one monolayer on another. The barrier for an electron is the second sheet's conduction edge less the first's, and for a hole the first's valence edge less the second's. Where a sheet's two faces are of different elements, the one named last faces the other sheet. A polar sheet's free structure may be given either way up. No sheet's stability was tested. Structures are Cartesian, in Å.", "method": "Each free sheet is relaxed in r²SCAN+rVV10 within its structure type, after a rough relaxation in PBEsol. Its band edges against the vacuum are HSE06's, with r²SCAN's shift by spin–orbit coupling. A slightly strained common cell, relaxed in r²SCAN+rVV10, adds the dipole that joining makes. It stands for a twisted or incommensurate stack, on which the spacing and binding depend. The sheets' mixing of states and screening of each other are left out, as are excitons, and an alloy is one ordered cell. All is in VASP, without spin polarisation.", "check_against_measurements": {"summary": "Five measured barriers for electrons, all between dichalcogenides of Mo, W or Pt, were missed by 0.07 eV on average, and the difference between two that share a sheet by 0.13 eV, against 0.29 for predicting no change. Three are differences of excitons' energies that neglect their binding, so are probably too small (Baranowski 2017, Catanzaro 2023, Zhao 2024), one is converted from a valence offset (Li 2021, with Goryca 2019's gaps), and the only one from tunnelling spectra was missed by 0.26 eV (Zhang 2025). No polar sheet, no sheet of Zr, Hf or Pd, and no gap or binding energy was checked.", "properties": {"barrier for electrons": {"bar": "missed, with only five measured junctions and four independent changes, where it asks for six of each (their error in a change was 0.13 eV, against 0.29 for predicting none)", "least_change_taken_as_resolved": "0.3 eV"}}, "failed": {"barrier for holes": "an error in a change of 1.12 eV, against a bar of 0.35 and 1.07 for predicting no change, mostly through three doubtful measurements among nine"}}, "first": {"name": "HfS2", "formula": "HfS2", "structure_type": "octahedra, like CdI₂", "edges_against_the_facing_vacuum_eV": {"r2SCAN": {"valence": -6.692, "conduction": -5.065}, "HSE06": {"valence": -6.999, "conduction": -4.911}, "HSE06_with_spin_orbit_shift": {"valence": -6.925, "conduction": -4.918}}, "edges_in_this_cell's_zone": ["Γ", "M"], "gap_eV": 2.007, "least_direct_gap_eV": 2.883, "vacuum_rise_from_far_to_facing_side_eV": 0.0, "before_relaxing": {"symbols": ["S", "Hf", "S"], "cell": [[3.6465, 0.0, 0.0], [-1.82325, 3.157962, 0.0], [0.0, 0.0, 16.877623]], "positions": [[-0.0, 2.105308, 7.0], [0.0, 0.0, 8.438812], [1.82325, 1.052654, 9.877623]]}, "relaxed": {"symbols": ["S", "Hf", "S"], "cell": [[3.628752, 0.0, 0.0], [-1.814376, 3.142591, 0.0], [0.0, 0.0, 16.875097]], "positions": [[-0.0, 2.095061, 7.0], [-0.0, 0.0, 8.437548], [1.814376, 1.04753, 9.875097]]}}, "second": {"name": "WSSe", "formula": "WSeS", "structure_type": "trigonal prisms, like MoS₂", "edges_against_the_facing_vacuum_eV": {"r2SCAN": {"valence": -5.272, "conduction": -3.432}, "HSE06": {"valence": -5.459, "conduction": -3.272}, "HSE06_with_spin_orbit_shift": {"valence": -5.229, "conduction": -3.325}}, "edges_in_this_cell's_zone": ["K", "K"], "gap_eV": 1.904, "least_direct_gap_eV": 1.904, "vacuum_rise_from_far_to_facing_side_eV": -0.709, "before_relaxing": {"symbols": ["S", "W", "Se"], "cell": [[3.1702, 0.0, 0.0], [-1.5851, 2.745474, 0.0], [0.0, 0.0, 17.387262]], "positions": [[0.0, 1.830316, 7.0], [0.0, 0.0, 8.583144], [0.0, 1.830316, 10.387262]]}, "relaxed": {"symbols": ["S", "W", "Se"], "cell": [[3.237731, 0.0, 0.0], [-1.618866, 2.803957, 0.0], [0.0, 0.0, 17.230382]], "positions": [[-0.0, 1.869305, 7.0], [-0.0, 0.0, 8.529773], [-0.0, 1.869305, 10.230382]]}}, "alignment": "type II, with electrons in HfS₂ and holes in WSSe, 0.38 eV apart", "barriers_from_first_into_second_eV": {"electron": 1.521, "hole": -1.624}, "stack": {"principal_strains": [[0.0153, 0.0152], [-0.0146, -0.0146]], "spacing_A": 3.451, "rigid_binding_meV_per_A2": 15.86, "rise_of_second_sheet_by_the_dipole_eV": -0.071, "before_relaxing": {"symbols": ["S", "Hf", "S", "S", "Hf", "S", "S", "Hf", "S", "S", "W", "Se", "S", "W", "Se", "S", "W", "Se", "S", "W", "Se"], "cell": [[6.381031, 0.0, 0.0], [-3.190515, 5.526135, 0.0], [0.0, 0.0, 23.444479]], "positions": [[2.127011, 3.68409, 7.0], [0.0, 3.68409, 8.437548], [1.063505, 1.842045, 9.875097], [2.127011, 0.0, 7.0], [0.0, 0.0, 8.437548], [-2.12701, 3.68409, 9.875097], [-1.063505, 1.842045, 7.0], [3.190516, 1.842045, 8.437548], [4.254021, -0.0, 9.875097], [0.31, 2.012045, 16.444479], [-1.285258, 2.933068, 14.914706], [0.31, 2.012045, 13.214097], [3.500516, 2.012045, 16.444479], [1.905258, 2.933068, 14.914706], [3.500516, 2.012045, 13.214097], [-1.285257, 4.775112, 16.444479], [0.31, 0.17, 14.914706], [-1.285257, 4.775112, 13.214097], [1.905258, 4.775112, 16.444479], [3.500516, 0.17, 14.914706], [1.905258, 4.775112, 13.214097]]}, "relaxed": {"symbols": ["S", "Hf", "S", "S", "Hf", "S", "S", "Hf", "S", "S", "W", "Se", "S", "W", "Se", "S", "W", "Se", "S", "W", "Se"], "cell": [[6.381031, 0.0, 0.0], [-3.190515, 5.526135, 0.0], [0.0, 0.0, 23.539981]], "positions": [[2.127015, 3.684907, 7.001049], [-0.000258, 3.684555, 8.411803], [1.067179, 1.840948, 9.819035], [2.127061, -0.001863, 7.0], [0.000283, -0.000518, 8.412327], [-2.127638, 3.683186, 9.824873], [-1.063349, 1.841951, 7.00124], [3.190649, 1.841509, 8.410437], [4.251505, 0.001407, 9.823496], [0.309234, 2.012512, 16.539981], [-1.287719, 2.934849, 14.992593], [0.305157, 2.013501, 13.278255], [3.500581, 2.011638, 16.53942], [1.905326, 2.932028, 14.99304], [3.499279, 2.011194, 13.269378], [-1.28444, 4.775826, 16.539382], [0.310282, 0.170065, 14.99315], [-1.282812, 4.778417, 13.271352], [1.905883, 4.774498, 16.539564], [3.501926, 0.170375, 14.991865], [1.907954, 4.772182, 13.273994]]}}, "run_times": ["r²SCAN+rVV10 relaxation of a free sheet in VASP, on 9×9 k-points (3 atoms): 265 s on 16 vCPUs (Intel Xeon).", "r²SCAN and HSE06 bands of a free sheet in VASP, on 18×18 k-points, 2 runs (3 atoms): 206 to 591 s each on 16 vCPUs (AMD EPYC, Intel Xeon).", "r²SCAN bands of a free sheet with spin–orbit coupling in VASP, on 36×36 k-points, 2 runs (3 atoms): 524 to 525 s each on 16 vCPUs (AMD EPYC).", "r²SCAN+rVV10 relaxation of a free sheet in VASP, on 10×10 k-points (3 atoms): 328 s on 16 vCPUs (Intel Xeon).", "r²SCAN+rVV10 search for the stack's spacing in VASP, on 4×4 k-points (21 atoms): 415 s on 16 vCPUs (AMD EPYC).", "r²SCAN+rVV10 relaxation of the stack in VASP, on 4×4 k-points (21 atoms): 343 s on 16 vCPUs (AMD EPYC).", "r²SCAN+rVV10 energy and dipole of the stack in VASP, on 4×4 k-points (21 atoms): 343 s on 16 vCPUs (AMD EPYC).", "r²SCAN+rVV10 energy and dipole of the stack's lower sheet in VASP, on 4×4 k-points (9 atoms): 233 s on 16 vCPUs (AMD EPYC).", "r²SCAN+rVV10 energy and dipole of the stack's upper sheet in VASP, on 4×4 k-points (12 atoms): 219 s on 16 vCPUs (AMD EPYC)."]}